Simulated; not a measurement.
{"formula": "V6CP2", "space_group": "C2/m", "property": "Bader charges", "method": {"name": "r²SCAN, with Bader's analysis of the density", "program": "our DFT code", "known_error": "In our tests on over 100 crystals, our DFT code's and VASP's mean charges of an element differed by 0.01 e in the median, and by about 0.3 e at most, in perchlorates, where our DFT code's match a calculation with all the electrons."}, "notes": ["Sites are numbered by element in the order of the structure's list, and are given only where an element's atoms differ by 0.05 e or more.", "A Bader charge is not an oxidation state: in a salt it's usually smaller, and in an alloy it also counts how the atoms share the space.", "Our own script averages the atoms' charges, and gives any maximum of the density on a bond between two like atoms of a non-metal or metalloid to those atoms.", "Electrons between the atoms, as in an electride, count as an atom's unless the density has a maximum there."], "structure": {"cell": {"a": 9.523, "b": 3.113, "c": 7.213, "beta": 90.92}, "sites": [["V", "4i", 0.0432, 0, 0.7228], ["V", "4i", 0.3548, 0, 0.5626], ["V", "4i", 0.3678, 0, 0.9517], ["C", "2a", 0, 0, 0], ["P", "4i", 0.2585, 0, 0.2496]], "relaxed_in": "r²SCAN", "starting_structure": "a calculated one from the Alexandria database"}, "values": {"mean_charges_e": {"V": 0.84, "C": -1.78, "P": -1.64}, "charges_of_unlike_sites_e": {"V1": 0.82, "V2": 0.55, "V3": 1.15}, "mean_basin_volumes_Å3": {"V": 10.5, "C": 10.6, "P": 16.7}}, "ground_state": {"method": "r²SCAN", "program": "our DFT code", "energy_above_hull_meV_per_atom": 3, "magnetic_order": "none"}, "run_times": {"this_property": ["Our DFT code, r²SCAN single point with Bader charges (9 atoms, 864 k-points): 10 s on 16 vCPUs (AMD EPYC)."]}}